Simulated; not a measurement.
{"formula": "Ta3Ni2Si", "space_group": "Fd-3m", "property": "electric field gradients and quadrupole couplings", "method": {"name": "r²SCAN", "program": "our DFT code", "known_error": "In our tests on 74 crystals, 83 quadrupole couplings of various elements lay typically 10% from the measured ones, and within 25% four times in five, though small ones can be far off."}, "notes": ["The gradients are for atoms at rest. Vzz is the tensor's principal value of largest size. A coupling is the size of eQVzz/h, for the isotope's tabulated quadrupole moment Q (Stone, IAEA, INDC(NDS)-0833, 2021).", "Spin–orbit coupling is left out, which can move the gradients at and beside Ta. In our tests it moved some heavy elements' by next to nothing, and Bi's in Bi₂Se₃ by over half.", "The gradient at Ni is less sure than the known error says. In our repeats of gradients over 0.3 × 10²¹ V/m² that passed our other checks, our DFT code's and VASP's sizes differed by over a quarter at 17 of 48 sites of Ni and 12 of 44 of Ir, against 4% of all others."], "caution": "Some of these results are doubtful; see the notes after them.", "structure": {"origin_choice": 2, "cell": {"a": 11.115}, "sites": [["Ta", "48f", 0.4222, 0.125, 0.125], ["Ni", "32e", 0.2074, 0.2074, 0.2074], ["Si", "16c", 0, 0, 0]], "relaxed_in": "r²SCAN", "starting_structure": "a calculated one from the Materials Project"}, "values": {"sites": {"Ta": {"Vzz_1e21_V_per_m2": -22.7, "asymmetry": 0.04, "isotope": "181Ta", "quadrupole_coupling_size_MHz": 1743, "highest_NQR_line_MHz": 373}, "Ni": {"Vzz_1e21_V_per_m2": -0.85, "asymmetry": 0.0, "Vzz_axis": "along ⟨111⟩", "isotope": "61Ni", "quadrupole_coupling_size_MHz": 3.32, "highest_NQR_line_MHz": 1.66}, "Si": {"Vzz_1e21_V_per_m2": 0.62, "asymmetry": 0.0}}}, "ground_state": {"method": "r²SCAN", "program": "our DFT code", "energy_above_hull_meV_per_atom": 84, "magnetic_order": "none"}, "notes_on_the_results": {"notes": ["Among the atoms of Ni, Vzz lies along 4 different directions.", "By Löwdin's projections, Ni's d orbitals hold 8.79 electrons, and dxy + dx²−y² − (dxz + dyz)/2 − dz² is −0.03, with z along the axis of Vzz. These counts move charge from anions to cations, so they compare only between sites with like neighbours, and to about 0.03 electron. A positive imbalance makes Vzz more positive, but uneven p orbitals, which aren't counted, often outweigh it.", "At Ta and Si, a coarser mesh of k-points may change the gradient by up to a quarter, or by 0.04 × 10²¹ V/m² where it is small."]}, "run_times": {"this_property": ["Our DFT code, r²SCAN single point with electric field gradients, 2 runs (24 atoms): 10 s (7×7×7 k-mesh) and 12 s (8×8×8 k-mesh) on 16 vCPUs (AMD EPYC).", "Our DFT code, r²SCAN single point (24 atoms, 7×7×7 k-mesh): 14 s on 16 vCPUs (AMD EPYC).", "Together these used 9.6 vCPU-minutes."]}}